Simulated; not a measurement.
{"formula": "BiI3", "space_group": "P-31m", "property": "dielectric response", "method": {"name": "r²SCAN perturbation theory for the field, and r²SCAN+rVV10 finite displacements for the vibrations, at 0 K", "program": "dft", "known_error": "In our tests of r²SCAN on salts of Pb or Bi, without spin–orbit coupling, the static permittivity was typically 17% from the measured one and up to 68% (12 crystals), and no electronic permittivity under 10 was compared with a measurement."}, "notes": ["The indices and the reflectance, at normal incidence, hold well below the gap and above the vibrations, and the polarisability is by Clausius and Mossotti's relation. A single permittivity is a mean over directions, and the single index and the reflectance follow from the mean electronic permittivity. The principal indices are listed lowest first, and the birefringence is their spread.", "Tensors have x along a and y in the plane of a and b, and a Born tensor is that of the atom at its site's listed position, with a row for each direction of the field.", "The listed frequencies are harmonic, at Γ and transverse, with each degenerate set given once. Stability away from Γ wasn't calculated.", "The remaining notes are on the crystal's structure and ground state.", "Without spin–orbit coupling, the gap in r²SCAN+rVV10 of a compound of Pb, Bi or Po can be far wider than the real one, as it is in PbTe and Bi₂Te₃.", "With spin–orbit coupling a gap in r²SCAN+rVV10 is usually too narrow, so it needn't be nearer the real one than the gap without."], "caution": "Some of these results are doubtful; see the notes after them.", "structure": {"cell": {"a": 7.532, "c": 7.001}, "sites": [["Bi", "2c", "1/3", "2/3", 0], ["I", "6k", 0.3336, 0, 0.2572]], "relaxed_in": "r²SCAN+rVV10", "starting_structure": "a calculated one from the Materials Project"}, "values": {"static_permittivity": 13.4, "electronic_permittivity": 6.09, "ionic_permittivity": 7.34, "refractive_index": 2.47, "principal_refractive_indices": [2.239, 2.573, 2.573], "birefringence": 0.335, "reflectance_below_the_gap": 0.179, "electronic_polarisability_Å3_per_formula_unit": 25.8, "static_permittivity_tensor": [[17.2, 0, 0], [0, 17.2, 0], [0, 0, 5.96]], "electronic_permittivity_tensor": [[6.62, 0, 0], [0, 6.62, 0], [0, 0, 5.01]], "born_charges_e": [{"site": "Bi", "mean": 4.52, "tensor": [[5.45, 0, 0], [0, 5.45, 0], [0, 0, 2.67]]}, {"site": "I", "mean": -1.51, "tensor": [[-0.9, 0, 0.86], [0, -2.73, 0], [0.6, 0, -0.89]]}], "infrared_active_frequencies_cm-1": [37, 48, 81, 105, 139], "permittivity_that_each_adds": [0.01, 0.23, 6.36, 0.44, 0.3], "other_optical_frequencies_cm-1": [35, 45, 55, 58, 65, 96, 108, 112, 116], "highest_polar_longitudinal_frequency_cm-1": 151}, "measured": ["Measured on BiI3 (R-3): electronic permittivity 7.1 (in the basal plane).", "Measured on BiI3 (R-3): electronic permittivity 6.4 (along c).", "Measured on BiI3 (R-3): refractive index 3.13 (single crystal, at 1000 nm).", "Measured on BiI3 (R-3): size of the birefringence 0.22 (single crystal, at 1200 nm, 295 K, uniaxial negative).", "Measured on BiI3 (R-3): static permittivity 8.6 (along c)."], "ground_state": {"method": "r²SCAN+rVV10", "program": "dft", "energy_above_hull_meV_per_atom": 0, "magnetic_order": "none"}, "notes_on_the_results": {"notes": ["Of the 7.34 that the ions add to the mean permittivity, 6.36 comes from the vibration at 81 cm⁻¹ (kinetic energy 56% I and 44% Bi). The lowest vibration that adds 0.1 or more is at 48 cm⁻¹ (88% I and 12% Bi), and adds 0.23. The polar vibrations' mean frequency, weighted by what each adds and taken over inverse squares, is 81 cm⁻¹.", "The lowest optical vibration's kinetic energy is 73% Bi and 27% I, and the highest one's 58% Bi and 42% I.", "Spin–orbit coupling more than halves the gap in r²SCAN+rVV10, so these values, which leave it out, may be far off.", "The structure's symmetry forbids piezoelectricity."]}, "run_times": {"this_property": ["r²SCAN+rVV10 finite-difference Γ-point phonons with their ground state (8 atoms, 4×4×4 k-mesh): 22 s on 16 vCPUs (AMD EPYC).", "r²SCAN DFPT permittivity and Born charges with their ground state (8 atoms, 4×4×4 k-mesh, further k-points of its own for the field's response): 29 s on 16 vCPUs (AMD EPYC).", "Together these used 14 vCPU-minutes."]}}